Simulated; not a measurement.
{"formula": "KCu2H3S2O10", "space_group": "C2/m", "property": "refractive index and optical absorption", "method": {"name": "r²SCAN by independent particles, moved to HSE06's gap, without excitons, local fields, phonons or spin–orbit coupling", "program": "dft", "known_error": "We have no test on magnets, and in our tests on 54 other crystals with direct gaps over 1.2 eV, it missed the refractive index measured below the gap by 3% on average."}, "notes": ["The onsets share the error of HSE06's gap. In our tests on nine magnetic oxides of copper, HSE06's gap was always wider than the measured one, by 1.4 eV on average.", "Coordinates of k are in the reciprocal axes of the conventional cell.", "The remaining notes are on the crystal's structure and ground state.", "r²SCAN can choose the wrong magnetic order, or give one to a crystal that really has none."], "caution": "Some of these results are doubtful; see the notes after them.", "structure": {"cell": {"a": 8.958, "b": 6.248, "c": 7.71, "beta": 118.23}, "sites": [["K", "2a", 0, 0, 0], ["Cu", "4f", 0.25, 0.25, 0.5], ["H", "2c", 0, 0, 0.5], ["H", "4i", 0.202, 0, 0.7152], ["S", "4i", 0.4211, 0, 0.2115], ["O", "4i", 0.1531, 0, 0.5718], ["O", "4i", 0.3138, 0, 0.9993], ["O", "4i", 0.318, 0, 0.315], ["O", "8j", 0.031, 0.3041, 0.2699]], "relaxed_in": "r²SCAN", "starting_structure": "a calculated one from the Materials Cloud three-dimensional crystals database, as copied in the data set Massive Atomic Diversity"}, "values": {"refractive_index_at_long_wavelengths": 1.66, "electronic_permittivity": 2.77, "refractive_index_at_589_nm": 1.69, "refractive_index_at_589_nm_by_polarisation": {"at 24° from c": 1.63, "along b": 1.67, "at 52° from a": 1.76}, "birefringence_at_long_wavelengths": 0.115, "birefringence_at_589_nm": 0.131, "abbe_number": 41, "onset_of_direct_absorption_at_1_per_μm_eV": 4.2, "onset_above_band_gap_eV": 0.03, "onset_of_direct_absorption_at_10_per_μm_eV": 4.25, "direct_absorption_at_589_nm_per_μm": 0, "efficiency_of_an_ideal_solar_cell_0.5_μm_thick_by_direct_absorption_percent": 0.0}, "ground_state": {"method": "r²SCAN", "program": "dft", "energy_above_hull_meV_per_atom": 0, "magnetic_order": "antiferromagnetic"}, "notes_on_the_results": {"notes": ["Every transition is moved up by 2.61 eV, which makes the least direct gap 4.20 eV, as in HSE06. The band gap in HSE06 is 4.17 eV, and without phonons nothing is absorbed between the two.", "The transition across r²SCAN's least direct gap, at the zone-boundary point k = (0, 0, 0.5), is forbidden or nearly so: its Kane energy 2|p|²/m is under 0.01 eV. No transition at that point up to 3.0 eV higher has a mean Kane energy of 1 eV. But absorption is strong just above that gap, so the transition across the least direct gap doesn't describe the edge.", "The polarisations' onsets lie close together: their spread, from where one reaches 1 per μm to where all do, is 0.04 eV.", "Up to 11 eV, the mean ε₂, smoothed, has 5 peaks, of which the lowest in energy and the most prominent are 0.78 at 4.7 eV, 1.0 at 5.2 eV, 2.3 at 5.7 eV and 0.64 at 8.1 eV.", "The shift exceeds the gap that it corrects, so the strength of the absorption near the edge is uncertain. Where that absorption is strong, the index is uncertain too, even at long wavelengths. In a magnet one shift for all transitions is crude, and those within an ion's own shell, which colour many such crystals, are missing. Local fields, which are strong in a molecule or a molecular ion, would lower the index most along its bonds, and can halve the birefringence.", "The remaining notes are on the crystal's structure and ground state.", "In rougher runs, whose k-points may differ, another magnetic order has nearly the lowest one's energy, and a gap in r²SCAN that is about 0.3 eV narrower.", "Without a U, the gap in r²SCAN of a compound with moments on an open d shell can be several times too narrow."]}, "run_times": {"this_property": ["HSE06 single point with band energies (18 atoms, 45 k-points, bands at 9 k-points, spin-polarised): 38 s on 16 vCPUs (AMD EPYC).", "r²SCAN single point with independent-particle optics, 2 runs (18 atoms, 245 k-points, spin-polarised): 47 s (1 k-point for the optics, 25 empty bands) and 6.5 min (46 empty bands) on 16 vCPUs (AMD EPYC).", "Together these used 2.1 vCPU-hours."]}}